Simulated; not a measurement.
{"material": "K(110) on PtSi(111) (MnP structure)", "family": "metal films on silicides and a germanide", "design": {"metal": "K(110)", "substrate": "PtSi(111)"}, "interface": "K(110) on PtSi(111) (MnP structure)", "metal_structure": "bcc", "model": "A clean film on a clean face, at 0 K. It is strained to a common cell with at least six of its atoms to a layer, and never to a smaller one or a multiple of that, even where the two lattices match, so it usually meets the face at many different sites. The work of adhesion is the work to part them, or twice the metal's surface energy if that is less. The contact angle follows from it by the Young–Dupré equation.", "method": "r²SCAN+rVV10 with PAW at 450 eV, in the DFT code. The learned potential PET-MAD searched for the face's reconstruction and the film's placing, and DFT relaxed the lowest that it found, with the ceramic's lower half held and the film's outer layers rigid. There is no dipole correction. Each material's crystal and surface energy, and an insulator's band edges, were calculated once beforehand, and aren't among this design's timed runs.", "check_against_measurements": {"summary": "No measurement of wetting was found for these crystals, so the values are unchecked. On insulating oxides and halides, the same method's changes were 0.73 J/m² off, against 0.84 for predicting none.", "properties": {}}, "caution": "Some of these results are doubtful; see the notes after them.", "work_of_adhesion_J_per_m2": 0.26, "work_to_part_J_per_m2": 1.33, "work_to_part_before_sides_relax_J_per_m2": 1.42, "work_to_part_by_PET_MAD_J_per_m2": 1.04, "given_back_as_sides_relax_J_per_m2": {"film": 0.06, "ceramic": 0.03}, "contact_angle_degrees": 0, "metal_surface_energy_J_per_m2": 0.13, "ceramic_surface_energy_mean_of_both_faces_J_per_m2": 1.62, "first_layer_above_highest_ceramic_atom_angstrom": 2.14, "first_layer_to_nearest_ceramic_atom": {"K–Pt": {"least_angstrom": 3.05, "mean_angstrom": 3.29, "film_atoms": 7, "film_atoms_near_the_least": 5, "near_means_within_angstrom": 0.35}, "K–Si": {"least_angstrom": 3.26, "mean_angstrom": 3.36, "film_atoms": 7, "film_atoms_near_the_least": 7, "near_means_within_angstrom": 0.35}}, "in_the_top_angstrom_of_a_cell_of_the_bare_face": "3 Pt and 3 Si", "area_angstrom2": 133.1, "film_principal_strains": [0.0183, -0.0607], "angle_as_laid_between_film_shortest_in_plane_bond_and_face_shortest_repeat_degrees": 12.0, "k_mesh": [3, 2, 1], "crystals": ["PtSi is indexed in Pnma, with a = 5.602 Å, b = 3.598 Å, c = 5.934 Å, as DFT relaxed it. It started from the Crystallography Open Database's entry 2106969, which PET-MAD relaxed first."], "structure_relaxed_by_PET_MAD": {"cell_angstrom": [[-8.603, 6.662, 0.0], [-11.372, -6.662, 0.0], [0.0, 0.0, 34.465]], "elements": ["Pt", "Pt", "Pt", "Si", "Si", "Si", "Pt", "Pt", "Pt", "Si", "Si", "Si", "Si", "Si", "Si", "Pt", "Pt", "Pt", "Si", "Si", "Si", "Pt", "Pt", "Pt", "Pt", "Pt", "Pt", "Si", "Si", "Si", "Pt", "Pt", "Pt", "Si", "Si", "Si", "Si", "Si", "Si", "Pt", "Pt", "Pt", "Si", "Si", "Si", "Pt", "Pt", "Pt", "Pt", "Pt", "Pt", "Si", "Si", "Si", "Pt", "Pt", "Pt", "Si", "Si", "Si", "Si", "Si", "Si", "Pt", "Pt", "Pt", "Si", "Si", "Si", "Pt", "Pt", "Pt", "Pt", "Pt", "Pt", "Si", "Si", "Si", "Pt", "Pt", "Pt", "Si", "Si", "Si", "Si", "Si", "Si", "Pt", "Pt", "Pt", "Si", "Si", "Si", "Pt", "Pt", "Pt", "K", "K", "K", "K", "K", "K", "K", "K", "K", "K", "K", "K", "K", "K", "K", "K", "K", "K", "K", "K", "K", "K", "K", "K", "K", "K", "K", "K"], "positions_angstrom": [[-5.005, -0.172, 5.5], [-18.321, -0.172, 5.5], [-11.663, -0.172, 5.5], [-9.26, 5.944, 5.728], [-13.974, -0.718, 5.728], [-7.315, -0.718, 5.728], [-9.111, 0.935, 6.179], [-2.453, 0.935, 6.179], [-15.769, 0.935, 6.179], [-7.456, 2.681, 6.113], [-12.17, -3.981, 6.113], [-14.114, 2.681, 6.113], [-11.719, 2.088, 5.836], [-5.06, 2.088, 5.836], [-9.774, -4.574, 5.836], [-10.078, 3.707, 6.345], [-14.792, -2.954, 6.345], [-8.134, -2.954, 6.345], [-3.253, -1.38, 6.524], [-16.57, -1.38, 6.524], [-9.911, -1.38, 6.524], [-5.748, -1.968, 7.447], [-7.693, 4.694, 7.447], [-12.407, -1.968, 7.447], [-13.368, 0.835, 7.76], [-6.71, 0.835, 7.76], [-11.423, -5.827, 7.76], [-9.189, 0.504, 8.471], [-2.531, 0.504, 8.471], [-15.848, 0.504, 8.471], [-11.014, 2.1, 8.751], [-4.355, 2.1, 8.751], [-9.069, -4.562, 8.751], [-9.53, 3.994, 8.802], [-14.244, -2.668, 8.802], [-7.586, -2.668, 8.802], [-13.514, 2.941, 8.902], [-6.855, 2.941, 8.902], [-11.569, -3.721, 8.902], [-3.403, -1.806, 9.015], [-16.719, -1.806, 9.015], [-10.061, -1.806, 9.015], [-5.196, -0.194, 9.291], [-18.512, -0.194, 9.291], [-11.854, -0.194, 9.291], [-1.074, -0.575, 10.049], [-14.39, -0.575, 10.049], [-7.732, -0.575, 10.049], [-8.631, 2.17, 10.358], [-13.37, -4.485, 10.378], [-15.306, 2.171, 10.378], [-11.179, 1.769, 11.149], [-4.499, 1.787, 11.17], [-9.209, -4.877, 11.169], [-12.97, 3.399, 11.433], [-6.291, 3.416, 11.424], [-11.004, -3.252, 11.409], [-2.857, -1.348, 11.548], [-16.164, -1.334, 11.575], [-9.491, -1.365, 11.556], [-8.765, 4.262, 11.599], [-13.522, -2.4, 11.634], [-6.835, -2.398, 11.629], [-5.336, -0.519, 11.695], [-18.657, -0.513, 11.7], [-12.02, -0.52, 11.718], [-7.132, 1.12, 11.993], [-11.863, -5.547, 11.971], [-13.832, 1.108, 12.04], [-9.612, 0.766, 12.651], [-2.974, 0.773, 12.708], [-16.284, 0.786, 12.719], [-10.575, 3.543, 12.992], [-15.338, -3.083, 13.099], [-8.628, -3.08, 13.073], [-13.063, 3.021, 13.936], [-6.368, 3.039, 13.957], [-11.133, -3.638, 13.894], [-8.184, 4.612, 14.158], [-12.886, -2.057, 14.138], [-6.172, -2.017, 14.162], [-11.256, -0.368, 14.395], [-4.473, -0.405, 14.541], [-17.936, -0.382, 14.559], [-2.136, -1.102, 14.281], [-15.554, -1.01, 14.335], [-8.846, -1.017, 14.317], [-7.242, 0.749, 14.351], [-11.926, -5.957, 14.322], [-13.937, 0.738, 14.433], [-9.065, 2.339, 14.665], [-13.775, -4.338, 14.686], [-15.728, 2.411, 14.783], [-11.335, 1.817, 15.056], [-4.684, 1.798, 15.194], [-9.43, -4.808, 15.106], [-15.954, 10.026, 17.224], [-15.115, 6.067, 17.286], [-13.033, 2.492, 17.486], [-19.149, 4.372, 16.976], [-16.907, 0.849, 17.832], [-23.229, 4.252, 17.189], [-10.404, 6.813, 17.343], [-7.302, 5.481, 21.546], [-13.621, 8.457, 21.254], [-11.728, 4.6, 21.51], [-18.266, 7.465, 20.923], [-16.108, 3.704, 21.44], [-22.717, 6.455, 21.531], [-20.538, 2.71, 21.364], [-16.871, 9.712, 25.216], [-14.809, 5.905, 25.216], [-12.746, 2.098, 25.216], [-19.287, 4.953, 25.216], [-17.224, 1.146, 25.216], [-23.765, 4.002, 25.216], [-10.33, 6.857, 25.216], [-7.06, 5.429, 28.965], [-13.601, 8.284, 28.965], [-11.538, 4.478, 28.965], [-18.079, 7.333, 28.965], [-16.016, 3.526, 28.965], [-22.557, 6.381, 28.965], [-20.495, 2.574, 28.965]]}, "structure_relaxed_by_DFT": {"cell_angstrom": [[-8.603, 6.662, 0.0], [-11.372, -6.662, 0.0], [0.0, 0.0, 34.465]], "elements": ["Pt", "Pt", "Pt", "Si", "Si", "Si", "Pt", "Pt", "Pt", "Si", "Si", "Si", "Si", "Si", "Si", "Pt", "Pt", "Pt", "Si", "Si", "Si", "Pt", "Pt", "Pt", "Pt", "Pt", "Pt", "Si", "Si", "Si", "Pt", "Pt", "Pt", "Si", "Si", "Si", "Si", "Si", "Si", "Pt", "Pt", "Pt", "Si", "Si", "Si", "Pt", "Pt", "Pt", "Pt", "Pt", "Pt", "Si", "Si", "Si", "Pt", "Pt", "Pt", "Si", "Si", "Si", "Si", "Si", "Si", "Pt", "Pt", "Pt", "Si", "Si", "Si", "Pt", "Pt", "Pt", "Pt", "Pt", "Pt", "Si", "Si", "Si", "Pt", "Pt", "Pt", "Si", "Si", "Si", "Si", "Si", "Si", "Pt", "Pt", "Pt", "Si", "Si", "Si", "Pt", "Pt", "Pt", "K", "K", "K", "K", "K", "K", "K", "K", "K", "K", "K", "K", "K", "K", "K", "K", "K", "K", "K", "K", "K", "K", "K", "K", "K", "K", "K", "K"], "positions_angstrom": [[-5.005, -0.172, 5.5], [-18.321, -0.172, 5.5], [-11.663, -0.172, 5.5], [-9.26, 5.944, 5.728], [-13.974, -0.718, 5.728], [-7.315, -0.718, 5.728], [-9.111, 0.935, 6.179], [-2.453, 0.935, 6.179], [-15.769, 0.935, 6.179], [-7.456, 2.681, 6.113], [-12.17, -3.981, 6.113], [-14.114, 2.681, 6.113], [-11.719, 2.088, 5.836], [-5.06, 2.088, 5.836], [-9.774, -4.574, 5.836], [-10.078, 3.707, 6.345], [-14.792, -2.954, 6.345], [-8.134, -2.954, 6.345], [-3.253, -1.38, 6.524], [-16.57, -1.38, 6.524], [-9.911, -1.38, 6.524], [-5.748, -1.968, 7.447], [-7.693, 4.694, 7.447], [-12.407, -1.968, 7.447], [-13.368, 0.835, 7.76], [-6.71, 0.835, 7.76], [-11.423, -5.827, 7.76], [-9.189, 0.504, 8.471], [-2.531, 0.504, 8.471], [-15.848, 0.504, 8.471], [-11.014, 2.1, 8.751], [-4.355, 2.1, 8.751], [-9.069, -4.562, 8.751], [-9.53, 3.994, 8.802], [-14.244, -2.668, 8.802], [-7.586, -2.668, 8.802], [-13.514, 2.941, 8.902], [-6.855, 2.941, 8.902], [-11.569, -3.721, 8.902], [-3.403, -1.806, 9.015], [-16.719, -1.806, 9.015], [-10.061, -1.806, 9.015], [-5.196, -0.194, 9.291], [-18.512, -0.194, 9.291], [-11.854, -0.194, 9.291], [-1.074, -0.575, 10.049], [-14.39, -0.575, 10.049], [-7.732, -0.575, 10.049], [-8.636, 2.18, 10.338], [-13.374, -4.478, 10.359], [-15.307, 2.182, 10.357], [-11.209, 1.797, 11.135], [-4.525, 1.812, 11.15], [-9.239, -4.845, 11.151], [-12.996, 3.423, 11.439], [-6.311, 3.436, 11.422], [-11.037, -3.229, 11.424], [-2.873, -1.337, 11.523], [-16.186, -1.319, 11.551], [-9.52, -1.343, 11.53], [-8.781, 4.269, 11.579], [-13.54, -2.393, 11.614], [-6.855, -2.385, 11.602], [-5.376, -0.486, 11.694], [-18.696, -0.481, 11.7], [-12.059, -0.488, 11.713], [-7.182, 1.127, 11.953], [-11.907, -5.54, 11.937], [-13.877, 1.114, 11.989], [-9.664, 0.775, 12.641], [-3.027, 0.774, 12.692], [-16.338, 0.789, 12.703], [-10.588, 3.544, 12.946], [-15.352, -3.086, 13.049], [-8.64, -3.076, 13.011], [-13.099, 2.992, 13.891], [-6.413, 2.998, 13.895], [-11.178, -3.675, 13.867], [-8.216, 4.574, 14.104], [-12.921, -2.091, 14.098], [-6.209, -2.052, 14.116], [-11.31, -0.389, 14.433], [-4.524, -0.434, 14.546], [-17.995, -0.409, 14.554], [-2.179, -1.122, 14.259], [-15.601, -1.029, 14.329], [-8.894, -1.038, 14.305], [-7.268, 0.71, 14.262], [-11.958, -6.003, 14.239], [-13.946, 0.69, 14.312], [-9.084, 2.315, 14.659], [-13.79, -4.354, 14.642], [-15.738, 2.382, 14.741], [-11.37, 1.825, 14.982], [-4.72, 1.799, 15.1], [-9.457, -4.815, 14.991], [-15.816, 10.076, 17.118], [-15.234, 6.069, 17.181], [-13.161, 2.506, 17.358], [-19.151, 4.277, 16.939], [-16.909, 0.785, 17.711], [-23.171, 4.264, 17.128], [-10.696, 6.794, 17.28], [-7.241, 5.462, 21.486], [-13.637, 8.432, 21.214], [-11.69, 4.586, 21.468], [-18.255, 7.487, 20.872], [-16.102, 3.693, 21.415], [-22.684, 6.438, 21.461], [-20.522, 2.666, 21.33], [-16.877, 9.723, 25.196], [-14.814, 5.916, 25.196], [-12.752, 2.11, 25.196], [-19.292, 4.965, 25.196], [-17.23, 1.158, 25.196], [-23.77, 4.013, 25.196], [-10.336, 6.868, 25.196], [-7.066, 5.441, 28.944], [-13.606, 8.296, 28.944], [-11.544, 4.489, 28.944], [-18.085, 7.344, 28.944], [-16.022, 3.537, 28.944], [-22.563, 6.392, 28.944], [-20.5, 2.586, 28.944]]}, "work_of_adhesion_is_capped": "The calculated work to part is larger than the metal's own work of cohesion, so the work of adhesion is the latter. The work to part is the interface's, and a margin of under about 0.1 J/m² doesn't settle which would break first.", "notes_on_the_results": {"warnings": ["The first layer's atoms have moved sideways against one another by 0.6 Å in rms, so that layer has turned or rearranged under the rest of the film, and the results are for that structure. In PET-MAD this placing takes 1.04 J/m² to part, against a median of 1.03 for all 16."]}, "run_times": ["search of a film's placings with PET-MAD (124 atoms): 96 s on 16 vCPUs (AMD EPYC).", "r²SCAN+rVV10 relaxation of a slab, 5 runs (28 to 124 atoms): 34 to 534 s each on 16 vCPUs (Intel Xeon)."]}